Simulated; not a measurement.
{"series": "on Si(100)-(2×1), with one H on each dimer atom: MMe₃ swaps Me for the hydrogen of Si–H", "what_changes": "the central atom M", "about": "These values are gathered from the members' own records, and the series may have further members that aren't given here. A pair of members is compared in the methods that have both. The methods disagree on it if two put it in opposite orders, each by more than any stated margin, and it's otherwise too close to tell if one is within that margin. Signs are counted likewise. A percentage is null where the mean size is within the margin. Agreement between methods doesn't show that they're right.", "quantities": [{"quantity": "the barrier from the lowest earlier minimum on the surface to the saddle, in eV", "methods_and_checks": ["Plane-wave PAW DFT on slabs in VASP 6.6.1, with no zero-point terms. A learned potential proposed the structures, r²SCAN+rVV10 converged them, and any other method is a single point on those. This sort of step hasn't been checked against measurements. Where 17 of our saddles' energies from the gas were set against experiments, mostly for small molecules on silicon and metals, r²SCAN+rVV10 was off by 0.38 eV on average (70% of their mean size), and too low in 16. On the same structures the error was 0.30 eV (55%) in rev-vdW-DF2, 0.28 eV (51%) in RPBE. These checks, and any counts of repeated searches, are from calculations in our DFT code, another code. On our DFT code's structures for 81 cases, VASP's barriers and energies differed from that code's by a mean 0.016 eV in r²SCAN+rVV10 (1.4% of their mean size), by 0.009 eV or less in HSE06-D3(BJ) and RPBE (under 1%), and by 0.031 eV in rev-vdW-DF2 (3%). In the 38 quickest of 64 cases that were repeated whole, r²SCAN+rVV10's values differed by a median 0.013 eV (1%). But three of those searches ended with another path or site, and had values up to fourfold, or 1.5 eV, apart. RPBE has no dispersion term, so can put a state that dispersion binds, as it does a large adsorbed molecule, far too high. The methods' agreement is therefore also counted without it. A value “on a cluster” is a hybrid's on the slab, corrected to the named method on a cluster that is cut from it, and so isn't independent of that hybrid's."], "members": [{"member": "Al (monomer)", "r²SCAN+rVV10": 0.91, "HSE06-D3(BJ)": 0.92, "rev-vdW-DF2": 0.88, "RPBE": 1.17, "ωB97M-V on a cluster": 1.04}, {"member": "Ga", "r²SCAN+rVV10": 1.1, "HSE06-D3(BJ)": 1.12, "rev-vdW-DF2": 1.06, "RPBE": 1.44, "ωB97M-V on a cluster": 1.23}, {"member": "In", "r²SCAN+rVV10": 1.19, "HSE06-D3(BJ)": 1.22, "rev-vdW-DF2": 1.13, "RPBE": 1.38, "ωB97M-V on a cluster": 1.33}], "agreement": {"margin": 0.03, "all methods but RPBE and ωB97M-V on a cluster": {"on_each_member's_sign": {"agree": 3, "disagree": 0}, "on_each_pair's_order": {"agree": 3, "disagree": 0}}, "all methods": {"on_each_member's_sign": {"agree": 3, "disagree": 0}, "on_each_pair's_order": {"agree": 2, "disagree": 1}}, "HSE06-D3(BJ) against r²SCAN+rVV10": {"on_each_member's_sign": {"agree": 3, "disagree": 0}, "on_each_pair's_order": {"agree": 3, "disagree": 0}, "mean_difference": 0.02, "mean_absolute_difference_as_percent_of_the_mean_size": 1.9, "mean_absolute_difference_in_changes_between_members_as_percent_of_their_mean_size": 7.1}, "rev-vdW-DF2 against r²SCAN+rVV10": {"on_each_member's_sign": {"agree": 3, "disagree": 0}, "on_each_pair's_order": {"agree": 3, "disagree": 0}, "mean_difference": -0.0433, "mean_absolute_difference_as_percent_of_the_mean_size": 4.1, "mean_absolute_difference_in_changes_between_members_as_percent_of_their_mean_size": 10.7}, "RPBE against r²SCAN+rVV10": {"on_each_member's_sign": {"agree": 3, "disagree": 0}, "on_each_pair's_order": {"agree": 2, "disagree": 1}, "mean_difference": 0.263, "mean_absolute_difference_as_percent_of_the_mean_size": 24.7, "mean_absolute_difference_in_changes_between_members_as_percent_of_their_mean_size": 53.6}, "ωB97M-V on a cluster against r²SCAN+rVV10": {"on_each_member's_sign": {"agree": 3, "disagree": 0}, "on_each_pair's_order": {"agree": 3, "disagree": 0}, "mean_difference": 0.133, "mean_absolute_difference_as_percent_of_the_mean_size": 12.5, "mean_absolute_difference_in_changes_between_members_as_percent_of_their_mean_size": 3.6}}}, {"quantity": "the largest rise on the whole way from the reactants to the products, any desorption included, in eV", "methods_and_checks": ["Plane-wave PAW DFT on slabs in VASP 6.6.1, with no zero-point terms. A learned potential proposed the structures, r²SCAN+rVV10 converged them, and any other method is a single point on those. This sort of step hasn't been checked against measurements. Where 17 of our saddles' energies from the gas were set against experiments, mostly for small molecules on silicon and metals, r²SCAN+rVV10 was off by 0.38 eV on average (70% of their mean size), and too low in 16. On the same structures the error was 0.30 eV (55%) in rev-vdW-DF2, 0.28 eV (51%) in RPBE. These checks, and any counts of repeated searches, are from calculations in our DFT code, another code. On our DFT code's structures for 81 cases, VASP's barriers and energies differed from that code's by a mean 0.016 eV in r²SCAN+rVV10 (1.4% of their mean size), by 0.009 eV or less in HSE06-D3(BJ) and RPBE (under 1%), and by 0.031 eV in rev-vdW-DF2 (3%). In the 38 quickest of 64 cases that were repeated whole, r²SCAN+rVV10's values differed by a median 0.013 eV (1%). But three of those searches ended with another path or site, and had values up to fourfold, or 1.5 eV, apart. RPBE has no dispersion term, so can put a state that dispersion binds, as it does a large adsorbed molecule, far too high. The methods' agreement is therefore also counted without it. A value “on a cluster” is a hybrid's on the slab, corrected to the named method on a cluster that is cut from it, and so isn't independent of that hybrid's."], "members": [{"member": "Al (monomer)", "r²SCAN+rVV10": 0.91, "HSE06-D3(BJ)": 0.92, "rev-vdW-DF2": 0.88, "RPBE": 1.4, "ωB97M-V on a cluster": 1.04}, {"member": "Ga", "r²SCAN+rVV10": 1.1, "HSE06-D3(BJ)": 1.12, "rev-vdW-DF2": 1.06, "RPBE": 1.7, "ωB97M-V on a cluster": 1.23}, {"member": "In", "r²SCAN+rVV10": 1.19, "HSE06-D3(BJ)": 1.22, "rev-vdW-DF2": 1.13, "RPBE": 1.73, "ωB97M-V on a cluster": 1.33}], "agreement": {"margin": 0.03, "all methods but RPBE and ωB97M-V on a cluster": {"on_each_member's_sign": {"agree": 3, "disagree": 0}, "on_each_pair's_order": {"agree": 3, "disagree": 0}}, "all methods": {"on_each_member's_sign": {"agree": 3, "disagree": 0}, "on_each_pair's_order": {"agree": 2, "disagree": 0, "too_close_to_tell": 1}}, "HSE06-D3(BJ) against r²SCAN+rVV10": {"on_each_member's_sign": {"agree": 3, "disagree": 0}, "on_each_pair's_order": {"agree": 3, "disagree": 0}, "mean_difference": 0.02, "mean_absolute_difference_as_percent_of_the_mean_size": 1.9, "mean_absolute_difference_in_changes_between_members_as_percent_of_their_mean_size": 7.1}, "rev-vdW-DF2 against r²SCAN+rVV10": {"on_each_member's_sign": {"agree": 3, "disagree": 0}, "on_each_pair's_order": {"agree": 3, "disagree": 0}, "mean_difference": -0.0433, "mean_absolute_difference_as_percent_of_the_mean_size": 4.1, "mean_absolute_difference_in_changes_between_members_as_percent_of_their_mean_size": 10.7}, "RPBE against r²SCAN+rVV10": {"on_each_member's_sign": {"agree": 3, "disagree": 0}, "on_each_pair's_order": {"agree": 2, "disagree": 0, "too_close_to_tell": 1}, "mean_difference": 0.543, "mean_absolute_difference_as_percent_of_the_mean_size": 50.9, "mean_absolute_difference_in_changes_between_members_as_percent_of_their_mean_size": 39.3}, "ωB97M-V on a cluster against r²SCAN+rVV10": {"on_each_member's_sign": {"agree": 3, "disagree": 0}, "on_each_pair's_order": {"agree": 3, "disagree": 0}, "mean_difference": 0.133, "mean_absolute_difference_as_percent_of_the_mean_size": 12.5, "mean_absolute_difference_in_changes_between_members_as_percent_of_their_mean_size": 3.6}}}, {"quantity": "the saddle's energy from the gas, in eV", "methods_and_checks": ["Plane-wave PAW DFT on slabs in VASP 6.6.1, with no zero-point terms. A learned potential proposed the structures, r²SCAN+rVV10 converged them, and any other method is a single point on those. This sort of step hasn't been checked against measurements. Where 17 of our saddles' energies from the gas were set against experiments, mostly for small molecules on silicon and metals, r²SCAN+rVV10 was off by 0.38 eV on average (70% of their mean size), and too low in 16. On the same structures the error was 0.30 eV (55%) in rev-vdW-DF2, 0.28 eV (51%) in RPBE. These checks, and any counts of repeated searches, are from calculations in our DFT code, another code. On our DFT code's structures for 81 cases, VASP's barriers and energies differed from that code's by a mean 0.016 eV in r²SCAN+rVV10 (1.4% of their mean size), by 0.009 eV or less in HSE06-D3(BJ) and RPBE (under 1%), and by 0.031 eV in rev-vdW-DF2 (3%). In the 38 quickest of 64 cases that were repeated whole, r²SCAN+rVV10's values differed by a median 0.013 eV (1%). But three of those searches ended with another path or site, and had values up to fourfold, or 1.5 eV, apart. RPBE has no dispersion term, so can put a state that dispersion binds, as it does a large adsorbed molecule, far too high. The methods' agreement is therefore also counted without it. A value “on a cluster” is a hybrid's on the slab, corrected to the named method on a cluster that is cut from it, and so isn't independent of that hybrid's."], "members": [{"member": "Al (monomer)", "r²SCAN+rVV10": 0.41, "HSE06-D3(BJ)": 0.31, "rev-vdW-DF2": 0.38, "RPBE": 1.4, "ωB97M-V on a cluster": 0.5}, {"member": "Ga", "r²SCAN+rVV10": 0.64, "HSE06-D3(BJ)": 0.57, "rev-vdW-DF2": 0.62, "RPBE": 1.7, "ωB97M-V on a cluster": 0.75}, {"member": "In", "r²SCAN+rVV10": 0.68, "HSE06-D3(BJ)": 0.59, "rev-vdW-DF2": 0.64, "RPBE": 1.73, "ωB97M-V on a cluster": 0.77}], "agreement": {"margin": 0.03, "all methods but RPBE and ωB97M-V on a cluster": {"on_each_member's_sign": {"agree": 3, "disagree": 0}, "on_each_pair's_order": {"agree": 2, "disagree": 0, "too_close_to_tell": 1}}, "all methods": {"on_each_member's_sign": {"agree": 3, "disagree": 0}, "on_each_pair's_order": {"agree": 2, "disagree": 0, "too_close_to_tell": 1}}, "HSE06-D3(BJ) against r²SCAN+rVV10": {"on_each_member's_sign": {"agree": 3, "disagree": 0}, "on_each_pair's_order": {"agree": 2, "disagree": 0, "too_close_to_tell": 1}, "mean_difference": -0.0867, "mean_absolute_difference_as_percent_of_the_mean_size": 15.0, "mean_absolute_difference_in_changes_between_members_as_percent_of_their_mean_size": 11.1}, "rev-vdW-DF2 against r²SCAN+rVV10": {"on_each_member's_sign": {"agree": 3, "disagree": 0}, "on_each_pair's_order": {"agree": 2, "disagree": 0, "too_close_to_tell": 1}, "mean_difference": -0.03, "mean_absolute_difference_as_percent_of_the_mean_size": 5.2, "mean_absolute_difference_in_changes_between_members_as_percent_of_their_mean_size": 7.4}, "RPBE against r²SCAN+rVV10": {"on_each_member's_sign": {"agree": 3, "disagree": 0}, "on_each_pair's_order": {"agree": 2, "disagree": 0, "too_close_to_tell": 1}, "mean_difference": 1.03, "mean_absolute_difference_as_percent_of_the_mean_size": 179.2, "mean_absolute_difference_in_changes_between_members_as_percent_of_their_mean_size": 25.9}, "ωB97M-V on a cluster against r²SCAN+rVV10": {"on_each_member's_sign": {"agree": 3, "disagree": 0}, "on_each_pair's_order": {"agree": 2, "disagree": 0, "too_close_to_tell": 1}, "mean_difference": 0.0967, "mean_absolute_difference_as_percent_of_the_mean_size": 16.8, "mean_absolute_difference_in_changes_between_members_as_percent_of_their_mean_size": 7.4}}}, {"quantity": "the adsorption energy, in eV", "methods_and_checks": ["Plane-wave PAW DFT on slabs in VASP 6.6.1, with no zero-point terms. A learned potential proposed the structures, r²SCAN+rVV10 converged them, and any other method is a single point on those. This sort of step hasn't been checked against measurements. Where 17 of our saddles' energies from the gas were set against experiments, mostly for small molecules on silicon and metals, r²SCAN+rVV10 was off by 0.38 eV on average (70% of their mean size), and too low in 16. On the same structures the error was 0.30 eV (55%) in rev-vdW-DF2, 0.28 eV (51%) in RPBE. These checks, and any counts of repeated searches, are from calculations in our DFT code, another code. On our DFT code's structures for 81 cases, VASP's barriers and energies differed from that code's by a mean 0.016 eV in r²SCAN+rVV10 (1.4% of their mean size), by 0.009 eV or less in HSE06-D3(BJ) and RPBE (under 1%), and by 0.031 eV in rev-vdW-DF2 (3%). In the 38 quickest of 64 cases that were repeated whole, r²SCAN+rVV10's values differed by a median 0.013 eV (1%). But three of those searches ended with another path or site, and had values up to fourfold, or 1.5 eV, apart. RPBE has no dispersion term, so can put a state that dispersion binds, as it does a large adsorbed molecule, far too high. The methods' agreement is therefore also counted without it. A value “on a cluster” is a hybrid's on the slab, corrected to the named method on a cluster that is cut from it, and so isn't independent of that hybrid's."], "members": [{"member": "Al (monomer)", "r²SCAN+rVV10": -0.5, "HSE06-D3(BJ)": -0.61, "rev-vdW-DF2": -0.5, "RPBE": 0.22, "ωB97M-V on a cluster": -0.54}, {"member": "Ga", "r²SCAN+rVV10": -0.46, "HSE06-D3(BJ)": -0.55, "rev-vdW-DF2": -0.45, "RPBE": 0.26, "ωB97M-V on a cluster": -0.48}, {"member": "In", "r²SCAN+rVV10": -0.51, "HSE06-D3(BJ)": -0.63, "rev-vdW-DF2": -0.49, "RPBE": 0.35, "ωB97M-V on a cluster": -0.57}], "agreement": {"margin": 0.03, "all methods but RPBE and ωB97M-V on a cluster": {"on_each_member's_sign": {"agree": 3, "disagree": 0}, "on_each_pair's_order": {"agree": 2, "disagree": 0, "too_close_to_tell": 1}}, "all methods": {"on_each_member's_sign": {"agree": 0, "disagree": 3}, "on_each_pair's_order": {"agree": 1, "disagree": 1, "too_close_to_tell": 1}}, "HSE06-D3(BJ) against r²SCAN+rVV10": {"on_each_member's_sign": {"agree": 3, "disagree": 0}, "on_each_pair's_order": {"agree": 2, "disagree": 0, "too_close_to_tell": 1}, "mean_difference": -0.107, "mean_absolute_difference_as_percent_of_the_mean_size": 21.8, "mean_absolute_difference_in_changes_between_members_as_percent_of_their_mean_size": 60.0}, "rev-vdW-DF2 against r²SCAN+rVV10": {"on_each_member's_sign": {"agree": 3, "disagree": 0}, "on_each_pair's_order": {"agree": 2, "disagree": 0, "too_close_to_tell": 1}, "mean_difference": 0.01, "mean_absolute_difference_as_percent_of_the_mean_size": 2.0, "mean_absolute_difference_in_changes_between_members_as_percent_of_their_mean_size": 40.0}, "RPBE against r²SCAN+rVV10": {"on_each_member's_sign": {"agree": 0, "disagree": 3}, "on_each_pair's_order": {"agree": 1, "disagree": 1, "too_close_to_tell": 1}, "mean_difference": 0.767, "mean_absolute_difference_as_percent_of_the_mean_size": 156.5, "mean_absolute_difference_in_changes_between_members_as_percent_of_their_mean_size": 280.0}, "ωB97M-V on a cluster against r²SCAN+rVV10": {"on_each_member's_sign": {"agree": 3, "disagree": 0}, "on_each_pair's_order": {"agree": 2, "disagree": 0, "too_close_to_tell": 1}, "mean_difference": -0.04, "mean_absolute_difference_as_percent_of_the_mean_size": 8.2, "mean_absolute_difference_in_changes_between_members_as_percent_of_their_mean_size": 80.0}}}, {"quantity": "the reaction energy, in eV", "methods_and_checks": ["Plane-wave PAW DFT on slabs in VASP 6.6.1, with no zero-point terms. A learned potential proposed the structures, r²SCAN+rVV10 converged them, and any other method is a single point on those. This sort of step hasn't been checked against measurements. Where 17 of our saddles' energies from the gas were set against experiments, mostly for small molecules on silicon and metals, r²SCAN+rVV10 was off by 0.38 eV on average (70% of their mean size), and too low in 16. On the same structures the error was 0.30 eV (55%) in rev-vdW-DF2, 0.28 eV (51%) in RPBE. These checks, and any counts of repeated searches, are from calculations in our DFT code, another code. On our DFT code's structures for 81 cases, VASP's barriers and energies differed from that code's by a mean 0.016 eV in r²SCAN+rVV10 (1.4% of their mean size), by 0.009 eV or less in HSE06-D3(BJ) and RPBE (under 1%), and by 0.031 eV in rev-vdW-DF2 (3%). In the 38 quickest of 64 cases that were repeated whole, r²SCAN+rVV10's values differed by a median 0.013 eV (1%). But three of those searches ended with another path or site, and had values up to fourfold, or 1.5 eV, apart. RPBE has no dispersion term, so can put a state that dispersion binds, as it does a large adsorbed molecule, far too high. The methods' agreement is therefore also counted without it. A value “on a cluster” is a hybrid's on the slab, corrected to the named method on a cluster that is cut from it, and so isn't independent of that hybrid's."], "members": [{"member": "Al (monomer)", "r²SCAN+rVV10": 0.01, "HSE06-D3(BJ)": -0.04, "rev-vdW-DF2": -0.04, "RPBE": 0.1}, {"member": "Ga", "r²SCAN+rVV10": -0.14, "HSE06-D3(BJ)": -0.18, "rev-vdW-DF2": -0.17, "RPBE": -0.03}, {"member": "In", "r²SCAN+rVV10": -0.25, "HSE06-D3(BJ)": -0.29, "rev-vdW-DF2": -0.26, "RPBE": -0.11}], "agreement": {"margin": 0.03, "all methods but RPBE": {"on_each_member's_sign": {"agree": 2, "disagree": 0, "too_close_to_tell": 1}, "on_each_pair's_order": {"agree": 3, "disagree": 0}}, "all methods": {"on_each_member's_sign": {"agree": 1, "disagree": 1, "too_close_to_tell": 1}, "on_each_pair's_order": {"agree": 3, "disagree": 0}}, "HSE06-D3(BJ) against r²SCAN+rVV10": {"on_each_member's_sign": {"agree": 2, "disagree": 0, "too_close_to_tell": 1}, "on_each_pair's_order": {"agree": 3, "disagree": 0}, "mean_difference": -0.0433, "mean_absolute_difference_as_percent_of_the_mean_size": 32.5, "mean_absolute_difference_in_changes_between_members_as_percent_of_their_mean_size": 3.8}, "rev-vdW-DF2 against r²SCAN+rVV10": {"on_each_member's_sign": {"agree": 2, "disagree": 0, "too_close_to_tell": 1}, "on_each_pair's_order": {"agree": 3, "disagree": 0}, "mean_difference": -0.03, "mean_absolute_difference_as_percent_of_the_mean_size": 22.5, "mean_absolute_difference_in_changes_between_members_as_percent_of_their_mean_size": 15.4}, "RPBE against r²SCAN+rVV10": {"on_each_member's_sign": {"agree": 1, "disagree": 0, "too_close_to_tell": 2}, "on_each_pair's_order": {"agree": 3, "disagree": 0}, "mean_difference": 0.113, "mean_absolute_difference_as_percent_of_the_mean_size": 85.0, "mean_absolute_difference_in_changes_between_members_as_percent_of_their_mean_size": 19.2}}}]}